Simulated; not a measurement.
{"formula": "InB5O8(OH)2", "space_group": "C2", "property": "piezoelectric response", "method": {"name": "r²SCAN, from the Berry phases and stresses of strained cells, the Born charges and the vibrations at Γ, at 0 K", "program": "dft", "known_error": "In our tests of r²SCAN on three crystals like wurtzite, d₃₃ was 2 to 20% from the measured one, and a soft crystal's coefficients, or those whose electrons' and atoms' parts largely cancel, can be much further off."}, "notes": ["The H nuclei's zero-point motion is left out, and can change the response greatly where a hydrogen bond is short or a group of atoms turns easily.", "The coefficients are the independent ones of one domain, in Voigt's notation, with x along a and y in the plane of a and b. e is for a held strain, and d for a free crystal. Both change sign in the inverted crystal.", "The remaining notes are on the crystal's structure and ground state.", "The gap in r²SCAN is typically 20 to 30% too narrow, by our tests."], "structure": {"cell": {"a": 4.377, "b": 7.856, "c": 8.594, "beta": 104}, "sites": [["In", "2a", 0, 0.0009, 0], ["H", "4c", 0.2197, 0.4819, 0.4248], ["B", "2b", 0, 0.7451, 0.5], ["B", "4c", 0.0966, 0.6725, 0.2246], ["B", "4c", 0.1129, 0.343, 0.22], ["O", "4c", 0.1403, 0.646, 0.3953], ["O", "4c", 0.1831, 0.5116, 0.1558], ["O", "4c", 0.2289, 0.3207, 0.819], ["O", "4c", 0.2395, 0.7075, 0.8501], ["O", "4c", 0.2466, 0.8525, 0.6037]], "relaxed_in": "r²SCAN", "starting_structure": "a calculated one from the Materials Cloud three-dimensional crystals database, as copied in the data set Massive Atomic Diversity"}, "values": {"largest_longitudinal_e_C_per_m2": 1.19, "largest_longitudinal_d_pC_per_N": 2.8, "largest_shear_d_pC_per_N": 2.8, "size_of_hydrostatic_d_pC_per_N": 3.3, "largest_longitudinal_g_mV_m_per_N": 28.7, "largest_thickness_coupling_k2_percent": 3.5, "largest_shear_thickness_coupling_k2_percent": 0.9, "largest_clamped_film_e31f_C_per_m2": 0.39, "largest_harvesting_figure_GPa": 2.4, "e_C_per_m2": {"e14": -0.02, "e16": -0.15, "e21": -0.56, "e22": -1.19, "e23": -0.27, "e25": -0.16, "e34": -0.03, "e36": -0.15}, "d_pC_per_N": {"d14": -0.3, "d16": -1.4, "d21": -0.7, "d22": -2.8, "d23": 0.2, "d25": -2.0, "d34": -0.4, "d36": -1.5}, "elastic_constants_GPa": {"C11": 343, "C12": 123, "C13": 104, "C22": 415, "C23": 102, "C33": 365, "C44": 98.3, "C55": 108, "C66": 105, "C15": -7.6, "C25": -18.8, "C35": -8.3, "C46": -6.1}}, "ground_state": {"method": "r²SCAN", "program": "dft", "energy_above_hull_meV_per_atom": 0, "magnetic_order": "none"}, "notes_on_the_results": {"notes": ["The longitudinal e is largest in size along b, at −1.19 C/m². Of that, −0.10 comes from the electrons with the atoms held, and −1.09 from the atoms' shifts.", "A plate's most nearly longitudinal thickness vibration has a coupling k² of up to 3.5%, with the plate's normal along b. Along it, the static permittivity with the cell held is 10.5, and the stiffness against stretching is 415 GPa. A shear thickness vibration's k² is up to 0.9%, with the normal along (x, y, z) = (−0.45, 0.75, 0.48). Its motion is along (x, y, z) = (−0.34, −0.57, 0.75), with an e of 0.30 C/m² in size and a stiffness at zero field of 127 GPa. The static permittivity along that normal is 8.7.", "In a film that its substrate holds in the plane, the transverse coefficient e₃₁,f, which is the charge on its faces for a stretch in the plane, is up to 0.39 C/m² in size, with the film's normal along (x, y, z) = (−0.33, 0.48, 0.82). With that normal, e₃₁,f is −0.39 C/m² for a stretch along (x, y, z) = (0.55, 0.80, −0.24), against −0.21 for one across that. Of the −0.39, −0.21 comes from the electrons with the atoms held, and −0.18 from the atoms' shifts, to which the vibration at 829 cm⁻¹ (55% B and 43% O, by kinetic energy) gives −0.10. The harvesting figure e₃₁,f²/ε is up to 2.4 GPa, with the normal along (x, y, z) = (−0.31, 0.44, 0.84), where e₃₁,f is 0.38 C/m² in size and the film's relative permittivity is 7.0.", "In size, the largest longitudinal d is 2.8 pC/N, along b. The largest voltage coefficient g of a plate with electrodes on its faces, which is d over the free crystal's permittivity, both along its normal, is 28.7 mV m/N, along b. The largest shear coefficient of any cut is 2.8 pC/N in size, with the field along (x, y, z) = (−0.17, 0.81, 0.56), and the shear in a plane that contains the field. The hydrostatic coefficient, which is the polarisation that an equal pressure on all sides gives, is 3.3 pC/N in size. For a field along the polar axis, in whichever sense gives the larger result, the least of the three principal strain coefficients is −0.8 pC/N. That is no further from zero than its error of 0.8 pC/N, so its sign isn't settled."]}, "run_times": {"this_property": ["r²SCAN DFPT Γ-point phonons, permittivity and Born charges with their ground state (18 atoms, 75 k-points, further k-points of its own for the field's response): 39 s on 16 vCPUs (AMD EPYC).", "r²SCAN single point with Berry-phase polarisation, 9 runs (18 atoms, 108 k-points): 12 to 20 s each on 4 vCPUs (AMD EPYC), summing to 2.4 min.", "Together these used 20 vCPU-minutes."]}}